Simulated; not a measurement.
{"formula": "Nb5Cu", "space_group": "Cmmm", "property": "plasma frequency and Fermi velocity", "method": {"name": "r²SCAN", "program": "The DFT code and BoltzTraP2 26.3.1", "known_error": "In our tests on 28 metals, its plasma frequencies missed the measured ones by 13% in the median and were mostly too high, most of all in the magnets Fe and FeSn, at 1.7 and 2.6 times the measured."}, "notes": ["BoltzTraP2 interpolated the bands from 2194 irreducible k-points. The sums over the Fermi surface are at 300 K, without spin–orbit coupling. The plasma frequency is Drude's, unscreened. All electrons are taken to have one mean free path λ, which isn't calculated. Correlations that make electrons heavier are left out."], "caution": "The crystal's structure or ground state is in some doubt; see the notes after the results.", "values": {"plasma_frequency_eV": 5.26, "rms_fermi_velocity_1e5_m_per_s": 4.15, "resistivity_times_mean_free_path_1e-16_ohm_m2": 7.95, "lowest_plasma_frequency_eV": 4.9, "highest_plasma_frequency_eV": 5.86, "resistivity_times_mean_free_path_along_best_axis_1e-16_ohm_m2": 6.35, "resistivity_times_mean_free_path_along_worst_axis_1e-16_ohm_m2": 9.61}, "structure": {"cell": {"a": 4.527, "b": 13.37, "c": 3.373}, "sites": [["Nb", "2a", 0, 0, 0], ["Nb", "4i", 0, 0.3346, 0], ["Nb", "4j", 0, 0.1614, 0.5], ["Cu", "2c", 0.5, 0, 0.5]], "relaxed_in": "r²SCAN", "starting_structure": "a calculated one from the Alexandria database"}, "ground_state": {"method": "r²SCAN", "program": "dft", "energy_above_hull_meV_per_atom": 71, "magnetic_order": "none"}, "notes_on_the_results": {"notes": ["The plasma frequency is 5.86 eV along c, 4.96 along a and 4.90 along b, with a root mean square of 5.26. On their own k-mesh, these sums have 1.05 states per eV and atom at the Fermi level.", "The resistivity times λ is 6.35 × 10⁻¹⁶ Ω m² along c, 8.64 along a and 9.61 along b, with a harmonic mean of 7.95.", "The remaining notes are on the crystal's structure and ground state.", "Another structure of this formula, one from Alexandria in space group P4/mmm, lies 21 meV per atom below the crystal."]}, "run_times": {"this_property": ["r²SCAN single point with band energies (6 atoms, 432 k-points, bands at 132 k-points): 18 s on 4 vCPUs (Intel Xeon).", "r²SCAN single point with band energies, 7 runs (6 atoms, 432 k-points): from 7 s (bands at 336 k-points) to 18 s (bands at 1,097 k-points) on 16 vCPUs, summing to 76 s.", "BoltzTraP2, band interpolation and Boltzmann transport, 4 runs (6 atoms, 7 bands): from 6 s (132 irreducible k-points) to 36 s (2,194 irreducible k-points) on 4 vCPUs (AMD EPYC), summing to 59 s.", "Together these used 25 vCPU-minutes."]}}